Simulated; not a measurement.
{"formula": "Tb2Ni2Al", "space_group": "Immm", "property": "Raman spectrum", "method": {"name": "harmonic modes at Γ, from force constants by perturbation theory in r²SCAN", "program": "Our DFT code, with our own scripts for the modes and their symmetries", "known_error": "In our tests on 8 metals, half of 23 measured Raman lines were met within 2.1%, but three were 13 to 15% off."}, "notes": ["The lines' areas aren't calculated.", "The k-points can move a metal's low modes far: in our tests a denser mesh raised one by half in one metal, and made a large imaginary one real in another.", "Our tests of these vibrations against measurement had no crystal with a partly filled 4f shell in the core.", "The remaining notes are on the crystal's structure and ground state.", "Tb is calculated as trivalent, with its 4f electrons held in the core, so their moment and levels are left out. Its PAW file is pslibrary's, regenerated with an added f projector that was set by agreement with VASP."], "caution": "Some of these results are doubtful; see the notes after them.", "values": {"lines_allowed_by_symmetry": 6, "strongest_line_cm-1": null, "strongest_line_percent_of_area": null, "strongest_line_efficiency_1e-9_per_cm_per_sr": null, "total_efficiency_1e-9_per_cm_per_sr": null, "lines": [{"frequency_cm-1": 99, "symmetry": "Ag", "kinetic_energy_and_motion": "Tb 85%"}, {"frequency_cm-1": 113, "symmetry": "B2g", "kinetic_energy_and_motion": "Tb 100%"}, {"frequency_cm-1": 128, "symmetry": "B3g", "kinetic_energy_and_motion": "Tb 97%"}, {"frequency_cm-1": 151, "symmetry": "B1g", "kinetic_energy_and_motion": "Ni 100%"}, {"frequency_cm-1": 154, "symmetry": "B3g", "kinetic_energy_and_motion": "Ni 97%"}, {"frequency_cm-1": 167, "symmetry": "Ag", "kinetic_energy_and_motion": "Ni 85%"}], "optical_modes_by_where_symmetry_allows_them": {"Raman": "2Ag + B1g + B2g + 2B3g", "infrared": "2B1u + 2B2u + 2B3u"}}, "structure": {"cell": {"a": 4.171, "b": 5.369, "c": 8.31}, "sites": [["Tb", "4i", 0, 0, 0.298], ["Ni", "4g", 0, 0.2651, 0], ["Al", "2b", 0, 0.5, 0.5]], "relaxed_in": "r²SCAN", "starting_structure": "a calculated one from the Materials Project"}, "ground_state": {"method": "r²SCAN", "program": "our DFT code", "energy_above_hull_meV_per_atom": 0, "magnetic_order_without_4f_moments": "none"}, "notes_on_the_results": {"notes": ["In r²SCAN the crystal has no gap, so any laser would be in resonance.", "A separate calculation of its harmonic spectrum, by frozen waves, found no imaginary mode at its own wavevectors.", "The remaining notes are on the crystal's structure and ground state.", "Learned potentials relaxed some other structures of this formula and put them higher, and DFT didn't calculate them, so one may still be lower."]}, "run_times": {"this_property": ["Our DFT code, r²SCAN DFPT Γ-point phonons with their ground state (5 atoms, 1,152 k-points): 5.9 min on 16 vCPUs (Intel Xeon)."]}}